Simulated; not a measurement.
{"molecule": "TiCp(NMe2)", "what": "The cross section and rate for the ionisation of (cyclopentadienyl)(dimethylamido)titanium by electrons, with its polarisability, in the gas", "formula": "C7H11NTi", "ligands": {"Cp": "cyclopentadienyl", "NMe2": "dimethylamido"}, "about": "Each species is calculated as one molecule in vacuum, in its lowest form found. Molecules are chosen to fill series, and some have never been made.", "series": ["The ions of MCp(NMe2), in the gas", "The ions of Ti(NMe2)X, in the gas", "The ions of TiCpX, in the gas", "The ions of TiCp₂₋ₙ(NMe2)ₙ, in the gas", "The ions of TiCp(NMe2)ₙ, in the gas"], "method": {"structure": "The lowest form found of the neutral, a triplet, from starts that the learned potential OrbMol-v2 proposed. It was relaxed in ωB97X-D3(BJ), in PySCF.", "cross_section": "The binary-encounter-Bethe (BEB) model of Kim and Rudd (Phys. Rev. A 50, 3954), a formula with no fitted constant, on the binding and kinetic energies of Hartree–Fock orbitals from PySCF 2.15.1. Those are in def2-TZVP. The level with the largest share (90%) of the orbital that ωB97X-D3(BJ)'s ion lacks is moved to ωB97M-V's vertical ionisation energy, as is any that lies above that, and the others keep Hartree–Fock's energies, which are often too deep. The rates depend strongly on those levels, so they're rougher than the peak. It's the total over all the ions that a collision gives, but leaves out excitation followed by autoionisation. Orbitals of like energies are listed together. Atoms beyond Ne have that basis uncontracted, and SBKJC core potentials, after Huo and Kim (Chem. Phys. Lett. 319, 576). Ionisation from those cores is left out.", "on_G₀W₀'s_levels": "The same sum, on ωB97X-D3(BJ)'s orbitals in that basis, with their binding energies from PySCF's G₀W₀ (density-fitted, by analytic continuation), and with no level moved. Each estimates a band of the photoelectron spectrum, without spin–orbit coupling, though beyond about 20 eV a real band often breaks up into satellites. Levels that DFT puts deeper than 40 eV only keep DFT's energies, and are marked so. A level's make-up is Löwdin's, in the free atoms' orbitals. Each spin has levels of its own, which only roughly stand for the ion's multiplets.", "dipole_and_polarisability": "ωB97M-V without its VV10 term, in PySCF, with all electrons in x2c-TZVPPall and diffuse functions. The polarisability is the electronic part alone, from the dipole in small static fields."}, "checks_against_measurements": ["On 1 measured peak cross section of a transition metal's compound, BEB on Hartree–Fock's levels is off by 0.30 Å² (2.0%), but that is too few to judge. BEB on G₀W₀'s levels is off by 9.7%.", "The rates, and the cross sections away from the peak, aren't checked.", "On 23 measured first photoelectron bands of transition metals' compounds (mostly closed shells), G₀W₀ is off by a mean of 0.25 eV (2.6%) and at most 0.7 eV, which passes the limit of 5% that was set beforehand. Their deeper levels aren't checked.", "On 16 measured polarisabilities (of hydrides, halides, three metallocenes and OsO4), ωB97M-V is off by a mean of 0.31 Å³ (3.6%), which passes the limit of 6% that was set beforehand, as do its trends. It had no case like this one, so this counts as unchecked."], "vertical_ionisation_energy_eV": {"ωB97M-V": 5.86, "PBE0-D3(BJ)": 5.83, "r²SCAN-D4": 5.84, "B2GP-PLYP-D3(BJ)": 5.74, "CCSD(T)": 5.84}, "Hartree–Fock_orbitals_[binding_eV,kinetic_eV,electrons]": [[8.0, 71.7, 1, "moved to the ionisation energy"], [8.4, 41.0, 1], [8.6, 37.0, 1], [8.9, 30.7, 2], [9.0, 33.8, 2], [9.9, 94.4, 1], [11.5, 45.3, 2], [13.6, 34.1, 2], [14.2, 36.5, 4], [14.3, 26.7, 4], [14.9, 34.1, 4], [15.7, 33.4, 2], [16.3, 25.8, 2], [16.6, 28.4, 2], [19.1, 26.0, 2], [20.0, 35.5, 4], [21.9, 39.7, 2], [25.4, 36.6, 2], [26.0, 41.2, 4], [31.2, 46.6, 2], [31.8, 39.0, 2], [45.6, 64.4, 3], [49.5, 64.6, 3], [75.9, 36.7, 1], [79.1, 36.7, 1], [305.6, 435.9, 14], [421.5, 601.9, 2]], "BEB_cross_section_Å²": {"8 eV": 0.269, "10 eV": 1.12, "12 eV": 2.45, "15 eV": 4.56, "20 eV": 9.17, "30 eV": 16.0, "50 eV": 21.6, "70 eV": 22.8, "100 eV": 22.2, "200 eV": 17.7, "500 eV": 10.5, "1000 eV": 6.35}, "its_peak": {"eV": 74, "Å²": 22.8}, "BEB_rate_coefficient_for_Maxwellian_electrons_m³_per_s": {"kT = 2 eV": {"value": 1.4e-15, "with_the_methods'_highest_and_lowest_ionisation_energies": [1.4e-15, 1.5e-15]}, "kT = 3 eV": {"value": 7.7e-15, "with_the_methods'_highest_and_lowest_ionisation_energies": [7.7e-15, 7.8e-15]}, "kT = 5 eV": {"value": 3.8e-14, "with_the_methods'_highest_and_lowest_ionisation_energies": [3.8e-14, 3.8e-14]}, "kT = 10 eV": {"value": 1.7e-13, "with_the_methods'_highest_and_lowest_ionisation_energies": [1.7e-13, 1.7e-13]}}, "on_G₀W₀'s_levels": {"G₀W₀_levels_[binding_eV,kinetic_eV,electrons,make-up]": [[5.8, 72.6, 1, "72% Ti 3d, 20% Ti 4s"], [6.5, 91.8, 1, "89% Ti 3d"], [7.9, 41.4, 2, "64% N 2p"], [8.8, 33.6, 3, "87% C 2p"], [8.9, 34.9, 1, "83% C 2p"], [10.5, 47.5, 2, "45% N 2p"], [12.9, 36.2, 6, "69% C 2p, 23% H 1s"], [13.2, 29.0, 2, "86% C 2p"], [13.5, 34.2, 4, "72% C 2p, 24% H 1s"], [13.6, 27.8, 2, "59% C 2p, 38% H 1s"], [14.8, 34.8, 2, "48% C 2p, 27% N 2p"], [15.2, 26.3, 2, "54% C 2p, 26% H 1s"], [15.5, 28.7, 2, "51% C 2p, 26% H 1s"], [17.4, 26.4, 2, "56% C 2p, 30% H 1s"], [17.8, 36.4, 4, "48% C 2p, 25% C 2s"], [19.6, 40.8, 2, "32% H 1s, 24% C 2p"], [22.4, 40.7, 6, "52% C 2s"], [26.7, 46.9, 1, "35% N 2s, 34% C 2s"], [26.7, 47.0, 1, "35% C 2s, 34% N 2s"], [26.8, 40.1, 2, "57% C 2s, 22% C 2p"], [41.0, 64.0, 3, "98% Ti 3p", "DFT's"], [42.7, 64.4, 3, "98% Ti 3p", "DFT's"], [66.2, 36.5, 1, "97% Ti 3s", "DFT's"], [67.8, 36.6, 1, "97% Ti 3s", "DFT's"], [279.7, 435.5, 14, "99% C 1s", "DFT's"], [390.9, 601.4, 2, "100% N 1s", "DFT's"]], "BEB_cross_section_Å²": {"8 eV": 0.415, "10 eV": 1.62, "12 eV": 3.15, "15 eV": 5.96, "20 eV": 11.4, "30 eV": 19.0, "50 eV": 25.0, "70 eV": 26.1, "100 eV": 25.3, "200 eV": 19.9, "500 eV": 11.7, "1000 eV": 7.08}, "its_peak": {"eV": 72, "Å²": 26.1}, "BEB_rate_coefficient_for_Maxwellian_electrons_m³_per_s": {"kT = 2 eV": 1.9e-15, "kT = 3 eV": 1e-14, "kT = 5 eV": 4.8e-14, "kT = 10 eV": 2.1e-13}, "agreement": "Its first level, at 5.85 eV, is within 1% of ωB97M-V's vertical ionisation energy. Its peak is 14% above that on Hartree–Fock's levels, and its rate at kT = 3 eV is 31% above theirs."}, "in_ωB97M-V": {"dipole_moment_D": 1.25, "mean_polarisability_Å³": 18.8}, "atoms_in_ωB97X-D3(BJ)_Å": "Ti 0.000 0.000 0.000; C 2.030 0.341 1.044; C 1.702 1.572 0.406; C 1.737 1.360 -0.997; C 2.082 0.008 -1.231; C 2.260 -0.629 0.027; H 2.119 0.178 2.118; H 1.487 2.517 0.906; H 1.529 2.108 -1.763; H 2.183 -0.466 -2.208; H 2.552 -1.668 0.184; C -2.561 -0.288 -0.181; N -1.618 -0.571 0.883; C -2.241 -1.082 2.075; H -2.031 0.144 -1.072; H -3.328 0.464 0.096; H -3.087 -1.186 -0.565; H -2.773 -2.038 1.894; H -1.477 -1.264 2.847; H -2.983 -0.372 2.496", "run_times": ["ωB97X-D3(BJ) relaxations of a neutral species, with its vibrations, and its single points in four functionals and with spin–orbit coupling, and its ions at that structure, its Hartree–Fock orbitals and its dipole in small fields, in PySCF (20 atoms): 3,501 s on 8 vCPUs (AMD EPYC).", "ωB97X-D3(BJ) single points of a neutral and its cation, with the neutral's Hartree–Fock orbitals and G0W0 levels, in PySCF (20 atoms): 322 s on 8 vCPUs (Intel Xeon)."]}